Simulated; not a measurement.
{"formula": "Fr2LiHoBr6", "space_group": "Fm-3m", "property": "band gap", "method": {"name": "HSE06, without phonons or spin–orbit coupling, but for the values that name the coupling", "program": "our DFT code", "known_error": "In our tests on ten ionic halides to which it gave 4 to 6 eV, HSE06 was 1.1 to 2.6 eV narrower than the measured band gap."}, "notes": ["Real 4f levels can lie within the gap, and absorb light below it.", "The remaining notes are on the crystal's structure and ground state.", "Nearly all the compounds of Fr from which the hull is built are copies of like elements' compounds, so a missing competing phase is likelier than usual.", "Ho is calculated as trivalent, with its 4f electrons held in the core, so their moment and levels are left out. Its PAW file is pslibrary's, regenerated with an added f projector that was set by agreement with VASP.", "The ground state's values with spin–orbit coupling are our DFT code's without it, plus the changes that VASP finds in r²SCAN, since our DFT code can't add it with our PAW files that hold 4f electrons in the core."], "caution": "The crystal's structure or ground state is in some doubt; see the notes after the results.", "structure": {"cell": {"a": 10.995}, "sites": [["Fr", "8c", 0.25, 0.25, 0.25], ["Li", "4a", 0, 0, 0], ["Ho", "4b", 0.5, 0.5, 0.5], ["Br", "24e", 0.2488, 0, 0]], "relaxed_in": "r²SCAN+rVV10", "starting_structure": "a guess, made by putting other elements into another crystal's structure, with its cell estimated from like compounds, by learned potentials and a fit to DFT's volumes"}, "values": {"band_gap_eV": 5.45, "gap_type": "direct", "valence_top_at": "Γ", "conduction_bottom_at": "Γ", "least_direct_gap_eV": 5.45, "band_gap_with_spin_orbit_eV": 5.28, "least_direct_gap_with_spin_orbit_eV": 5.28}, "ground_state": {"method": "r²SCAN+rVV10", "program": "our DFT code", "energy_above_hull_meV_per_atom": 0, "band_gap_eV": 4.71, "band_gap_with_spin_orbit_eV": 4.55, "magnetic_order_without_4f_moments": "none"}, "notes_on_the_results": {"notes": ["The gap with spin–orbit coupling is HSE06's, less the 0.17 eV that the coupling takes from the gap in VASP's r²SCAN on this structure. That is only an estimate, and may be too wide, since VASP's band edges weren't searched for. The least direct gap with it is estimated in the same way. The coupling can't be added in our DFT code, since our PAW files with 4f electrons in the core are only scalar-relativistic.", "The remaining notes are on the crystal's structure and ground state.", "The ground state's band edges weren't searched for again with spin–orbit coupling, so its gap with that may be too wide."]}, "run_times": {"this_property": ["Our DFT code, HSE06 single point with band energies (10 atoms, 16 k-points, bands at 2 k-points): 63 s on 16 vCPUs (Intel Xeon)."]}}